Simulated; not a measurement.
{"series": "Defects on a site of C in rock-salt TiC", "what_changes": "the guest", "about": "These values are gathered from the members' own records, and the series may have further members that aren't given here. A pair of members is compared in the methods that have both. The methods disagree on it if two put it in opposite orders, each by more than any stated margin, and it's otherwise too close to tell if one is within that margin. Signs are counted likewise. A percentage is null where the mean size is within the margin. Agreement between methods doesn't show that they're right.", "quantities": [{"quantity": "the relaxation volume, in Å³", "methods_and_checks": ["Plane-wave PAW DFT, from supercells' stresses, with each method on its own lattice. On about 4×4×4 k-points the main method (PBEsol, or RPBE in Fe, Co and Ni) missed 63 measured volumes of solutes and vacancies in elemental metals by just over 25% of their mean size on average, with every clear sign right, which narrowly fails a mark that was set beforehand. It was worst in iron and for both vacancies that were checked, whose contractions came out about twice the measured ones. No compound was checked. The series' departures from straight lines depend on the k-mesh, and are unsure."], "members": [{"member": "B on a site of C", "PBEsol": 2.2, "r²SCAN": 2.3, "RPBE": 2.4}, {"member": "Cl on a site of C", "PBEsol": 9.8, "r²SCAN": 10.3, "RPBE": 11.1}, {"member": "F on a site of C", "PBEsol": 3.1, "r²SCAN": 2.9, "RPBE": 3.9}, {"member": "N on a site of C", "PBEsol": -1.3, "r²SCAN": -1.4, "RPBE": -1.3}, {"member": "O on a site of C", "PBEsol": -0.6, "r²SCAN": -0.8, "RPBE": -0.3}, {"member": "Si on a site of C", "PBEsol": 10.6, "r²SCAN": 11.0, "RPBE": 11.5}, {"member": "a vacancy of C", "PBEsol": 0.6, "r²SCAN": 0.7, "RPBE": 0.9}], "agreement": {"margin": 0.7, "all methods": {"on_each_member's_sign": {"agree": 5, "disagree": 0, "too_close_to_tell": 2}, "on_each_pair's_order": {"agree": 18, "disagree": 0, "too_close_to_tell": 3}}, "r²SCAN against PBEsol": {"on_each_member's_sign": {"agree": 5, "disagree": 0, "too_close_to_tell": 2}, "on_each_pair's_order": {"agree": 18, "disagree": 0, "too_close_to_tell": 3}, "mean_difference": 0.0857, "mean_absolute_difference_as_percent_of_the_mean_size": 5.7, "mean_absolute_difference_in_changes_between_members_as_percent_of_their_mean_size": 5.9}, "RPBE against PBEsol": {"on_each_member's_sign": {"agree": 5, "disagree": 0, "too_close_to_tell": 2}, "on_each_pair's_order": {"agree": 19, "disagree": 0, "too_close_to_tell": 2}, "mean_difference": 0.543, "mean_absolute_difference_as_percent_of_the_mean_size": 13.5, "mean_absolute_difference_in_changes_between_members_as_percent_of_their_mean_size": 9.8}}}]}